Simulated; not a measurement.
{"material": "amorphous Ge₄₆Se₅₄", "family": "infrared chalcogenide glasses", "design": {"base": "Se", "second": "Ge", "second_percent": 46, "third": null, "third_percent": 0, "fourth": null, "fourth_percent": 0}, "nominal_atomic_percent": {"Ge": 46.0, "Se": 54.0}, "method": "One cell of this glass, which learned potentials quenched from the melt and DFT then relaxed. One cell's values scatter about the glass's. The melts were cooled under a load, which was chosen to bring six trial glasses near their measured densities. So fast a quench leaves more disorder than a real glass has, and the composition may really crystallise or unmix. VASP then calculated the cells in r²SCAN+rVV10 at one k-point, without spin. A cell counts as relaxed if no force is over 0.15 eV/Å. A learned potential proposes how the ions follow a strain or a field, and directions in which it slides are pinned. That can leave one cell's modulus a fifth too high. The moduli are Voigt's averages, an upper bound. Neighbours are counted within 0.4 Å of the sum of their covalent radii but not across four-membered rings, and their means are over the atoms. The mean bond length averages each kind of bond's median. The formation energy is from the elements' crystals and molecules, whose runs had their own cutoff and k-meshes, with no correction. The electrons' responses are plain r²SCAN's. The spectrum is of independent electrons on a finer mesh, with the empty bands raised by HSE06's shift. Tauc's line is fitted where α is 100,000 to 400,000 per cm. The index is at 1550 nm, from that spectrum alone. The index leaves out the defects' absorption, below the Tauc gap or under 0.25 eV in r²SCAN. A nearly gapless cell's index can be a fifth from the others'.", "check_against_measurements": {"summary": "Against measurements on chalcogenide films and glasses, this method's mean error, and its root-mean-square error in a change, were: density 3% low and 4% (32 cases, and 1 with no value); Young's modulus 14% low and 20% (32 cases); index 7% high and 11% (18 cases); dielectric constant κ 4% high and 24% (8 cases, and 2 with no value); Tauc gap 22% low and 29% (27 cases). Over amorphous materials of all sorts, they were 1% high and 2% for 50 bond lengths, and 1% high and 13% for 53 coordination numbers. Between like materials the Tauc gap did no better than predicting no change. There were too few cases to judge dielectric constant κ. No formation energy or thermal conductivity was compared.", "properties": {"density": {"bar": "met", "least_change_taken_as_resolved": "10%"}, "Young's modulus": {"bar": "missed, with an error in a change of 20%, against a bar of 13% and 44% for predicting no change", "least_change_taken_as_resolved": "22%"}, "refractive index": {"bar": "missed, with an error in a change of 11%, against a bar of 3.5% and 22% for predicting no change", "least_change_taken_as_resolved": "13%"}, "mean bond length": {"bar": "missed, with an error in a change of 2.7% among films, against a bar of 2% and 22% for predicting no change", "least_change_taken_as_resolved": "4%"}, "mean coordination number": {"bar": "missed, with an error in a change of 13% (15% among films), against a bar of 10% and 69% for predicting no change", "least_change_taken_as_resolved": "17%"}}, "failed": {"Tauc gap, between like materials": "an error in a change of 29%, against a bar of 9% and 24% for predicting no change"}}, "atoms_in_the_cell": {"Ge": 46, "Se": 54}, "density_g_per_cm3": 4.64, "youngs_modulus_gpa": 22.643, "mean_coordination": 2.92, "mean_bond_length_angstrom": 2.493, "formation_energy_ev_per_atom": -0.138, "bulk_modulus_gpa": 17.662, "shear_modulus_gpa": 8.802, "failures": [], "structure_from_the_learned_potential": {"cubic_cell_side_angstrom": 13.885, "positions_angstrom": {"Ge": [[3.926, 4.749, 9.706], [3.685, 8.183, 9.846], [6.488, 3.264, 0.716], [5.735, 0.566, 12.839], [12.702, 8.887, 11.712], [3.412, 8.396, 6.374], [7.735, 13.826, 7.459], [5.268, 11.537, 0.876], [6.588, 9.614, 11.181], [12.678, 0.643, 2.491], [8.501, 4.232, 3.681], [7.475, 4.97, 11.544], [8.852, 9.14, 2.537], [6.032, 11.959, 10.681], [10.447, 2.588, 3.43], [3.369, 0.231, 6.823], [7.261, 1.409, 11.02], [12.47, 12.998, 7.718], [0.436, 2.499, 12.94], [1.597, 11.9, 2.433], [2.998, 8.804, 2.559], [2.571, 5.549, 11.847], [10.807, 6.378, 10.753], [7.954, 6.41, 2.116], [12.684, 5.429, 12.096], [11.751, 11.099, 3.762], [8.075, 5.938, 7.856], [8.733, 11.995, 13.529], [8.073, 12.741, 4.886], [13.327, 4.683, 1.586], [11.716, 1.858, 10.434], [9.657, 8.376, 4.777], [10.538, 5.939, 7.239], [2.4, 3.591, 6.26], [7.157, 9.954, 7.704], [9.917, 2.582, 6.959], [12.582, 12.544, 10.917], [6.45, 10.081, 2.742], [2.578, 6.417, 4.927], [1.128, 10.249, 8.97], [0.418, 10.214, 5.55], [12.375, 11.898, 0.394], [9.085, 7.488, 12.308], [4.03, 2.151, 3.62], [4.226, 12.714, 4.788], [11.116, 8.024, 1.17]], "Se": [[4.468, 6.634, 8.188], [13.131, 10.116, 2.091], [9.751, 5.944, 0.449], [10.256, 1.035, 5.242], [9.584, 11.57, 2.9], [7.952, 3.85, 6.188], [0.284, 13.752, 0.837], [3.839, 13.325, 2.511], [1.671, 6.883, 2.749], [8.245, 12.761, 11.203], [8.351, 8.976, 9.784], [10.475, 0.957, 1.662], [1.858, 1.546, 5.149], [5.716, 13.346, 8.78], [0.998, 8.418, 7.173], [4.264, 12.676, 12.135], [4.449, 2.257, 0.033], [0.034, 11.128, 12.414], [11.218, 0.11, 12.173], [6.089, 11.09, 4.985], [8.962, 11.657, 7.056], [3.655, 10.342, 8.955], [6.997, 13.457, 0.821], [5.209, 8.048, 2.903], [11.769, 7.335, 8.756], [6.087, 3.695, 9.87], [7.738, 7.977, 6.195], [9.494, 4.489, 10.105], [7.179, 9.955, 13.484], [12.911, 2.852, 3.467], [9.639, 1.138, 8.819], [0.731, 5.169, 5.845], [5.405, 1.093, 5.465], [0.587, 4.252, 10.978], [5.016, 7.957, 11.77], [2.573, 10.153, 0.71], [13.449, 7.192, 13.567], [1.55, 3.768, 0.853], [12.991, 13.051, 4.372], [5.985, 5.53, 0.945], [1.589, 7.478, 10.558], [8.226, 2.91, 12.955], [11.814, 3.879, 7.329], [13.72, 0.354, 9.656], [0.958, 12.064, 7.194], [11.642, 11.194, 9.291], [7.097, 2.379, 2.845], [4.245, 4.546, 5.063], [2.742, 10.293, 4.462], [10.604, 9.438, 13.041], [12.023, 3.556, 13.5], [10.909, 6.352, 4.854], [11.419, 9.807, 5.708], [2.818, 2.926, 8.47]]}}, "structure_relaxed_by_dft": {"cubic_cell_side_angstrom": 13.962, "positions_angstrom": {"Ge": [[3.898, 4.801, 9.714], [3.665, 8.278, 9.917], [6.565, 3.257, 0.747], [5.745, 0.554, 12.937], [12.739, 8.92, 11.812], [3.445, 8.485, 6.411], [7.786, 0.006, 7.493], [5.359, 11.562, 0.817], [6.591, 9.666, 11.268], [12.763, 0.707, 2.47], [8.592, 4.207, 3.722], [7.455, 4.984, 11.6], [8.943, 9.136, 2.564], [6.016, 12.017, 10.711], [10.531, 2.547, 3.55], [3.482, 0.316, 6.893], [7.211, 1.402, 11.076], [12.468, 12.953, 7.748], [0.541, 2.533, 12.992], [1.589, 11.946, 2.433], [3.012, 8.896, 2.524], [2.506, 5.612, 11.849], [10.822, 6.427, 10.833], [8.044, 6.401, 2.202], [12.738, 5.418, 12.105], [11.808, 11.215, 3.757], [8.181, 5.919, 7.9], [8.811, 12.108, 13.579], [8.089, 12.803, 4.872], [13.369, 4.757, 1.514], [11.761, 1.883, 10.487], [9.723, 8.451, 4.838], [10.635, 5.971, 7.276], [2.485, 3.593, 6.179], [7.235, 10.015, 7.817], [9.98, 2.578, 7.037], [12.576, 12.613, 10.99], [6.529, 10.127, 2.703], [2.606, 6.5, 5.006], [1.089, 10.274, 9.02], [0.434, 10.313, 5.584], [12.429, 12.024, 0.395], [9.13, 7.551, 12.438], [4.079, 1.926, 3.56], [4.263, 12.679, 4.92], [11.214, 8.01, 1.258]], "Se": [[4.487, 6.751, 8.23], [13.176, 10.218, 2.065], [9.818, 5.936, 0.52], [10.397, 0.987, 5.376], [9.609, 11.625, 2.937], [8.027, 3.834, 6.202], [0.297, 13.889, 0.821], [3.917, 13.367, 2.612], [1.636, 7.027, 2.855], [8.225, 12.847, 11.25], [8.365, 8.93, 9.895], [10.522, 0.995, 1.711], [1.934, 1.49, 5.133], [5.757, 13.416, 8.779], [1.021, 8.458, 7.166], [4.255, 12.775, 12.175], [4.491, 2.252, 0.107], [13.957, 11.229, 12.488], [11.236, 0.135, 12.239], [6.176, 11.095, 4.982], [8.979, 11.78, 7.081], [3.619, 10.457, 9.041], [7.047, 13.507, 0.822], [5.225, 8.111, 2.881], [11.828, 7.369, 8.826], [6.053, 3.721, 9.897], [7.821, 8.038, 6.286], [9.498, 4.533, 10.167], [7.247, 10.032, 13.54], [12.992, 2.884, 3.478], [9.7, 1.165, 8.923], [0.788, 5.186, 5.908], [5.499, 1.07, 5.503], [0.558, 4.293, 10.914], [4.971, 8.054, 11.875], [2.521, 10.234, 0.679], [13.546, 7.174, 13.577], [1.559, 3.872, 0.845], [13.043, 13.177, 4.37], [6.076, 5.531, 1.025], [1.56, 7.558, 10.597], [8.23, 2.865, 12.976], [11.88, 3.892, 7.387], [13.7, 0.311, 9.667], [0.942, 12.126, 7.275], [11.597, 11.23, 9.409], [7.234, 2.336, 2.852], [4.26, 4.652, 5.01], [2.76, 10.398, 4.43], [10.689, 9.456, 13.179], [12.141, 3.529, 13.524], [10.999, 6.424, 4.919], [11.523, 9.891, 5.709], [2.929, 2.912, 8.402]]}}, "run_times": ["melt and quench on a learned NEP in LAMMPS, and an anneal on PET-MAD-S 1.6, 6 runs (100 atoms): 756 to 1,267 s each on 4 vCPUs (AMD EPYC, Intel Xeon).", "r²SCAN+rVV10 relaxation in VASP, 6 runs (100 atoms): 321 to 1,048 s each on 16 vCPUs (AMD EPYC, Intel Xeon).", "r²SCAN response to a field in VASP, 4 runs (100 atoms): 1,077 to 2,839 s each on 16 vCPUs (AMD EPYC, Intel Xeon).", "r²SCAN+rVV10 force constants in VASP, 4 runs (100 atoms): 495 to 800 s each on 16 vCPUs (AMD EPYC).", "r²SCAN+rVV10 elastic constants in VASP, 6 runs (100 atoms): 774 to 1,300 s each on 16 vCPUs (AMD EPYC, Intel Xeon).", "HSE06 levels in VASP, 4 runs (100 atoms): 120 to 231 s each on 16 vCPUs (AMD EPYC, Intel Xeon).", "r²SCAN optical spectrum in VASP, 4 runs (100 atoms): 420 to 1,286 s each on 16 vCPUs (AMD EPYC, Intel Xeon)."]}